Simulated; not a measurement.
{"formula": "C4H14F4N2O2V", "space_group": "P-1", "property": "magnetic ordering temperature, exchange couplings and magnons", "method": {"name": "r²SCAN+rVV10 fit to collinear orders' energies, with a classical Monte Carlo", "program": "The DFT code and UppASD 6.0.2", "known_error": "On insulators in our tests, it came within a quarter of the measured ordering temperature for 8 of 17, and was mostly too high."}, "notes": ["These values belong to the calculated collinear order, which may well not be the real one, and another order would have others.", "The couplings are from the energies of collinear orders, with the relaxed crystal held. 18 runs were made, in cells of up to 108 atoms. The k-meshes have 12 to 24 points.", "The remaining notes are on the crystal's structure and ground state.", "Without a U, the gap in r²SCAN+rVV10 of a compound with moments on an open d shell can be several times too narrow.", "r²SCAN+rVV10 can choose the wrong magnetic order, or give one to a crystal that really has none."], "caution": "The crystal's structure or ground state is in some doubt; see the notes after the results.", "structure": {"cell": {"a": 5.568, "b": 8.104, "c": 9.507, "alpha": 97.62, "beta": 99.17, "gamma": 103.74}, "sites": [["N", "2i", 0.0356, 0.2242, 0.4146], ["N", "2i", 0.072, 0.7467, 0.8853], ["H", "2i", 0.0177, 0.4688, 0.3719], ["H", "2i", 0.0495, 0.3711, 0.1109], ["H", "2i", 0.0572, 0.9932, 0.8482], ["H", "2i", 0.0875, 0.8937, 0.5832], ["H", "2i", 0.0795, 0.2845, 0.7955], ["H", "2i", 0.1416, 0.2762, 0.5174], ["H", "2i", 0.1811, 0.7986, 0.9894], ["H", "2i", 0.2086, 0.1243, 0.0923], ["H", "2i", 0.2441, 0.6466, 0.5636], ["H", "2i", 0.2718, 0.3891, 0.9371], ["H", "2i", 0.3094, 0.1044, 0.3566], ["H", "2i", 0.3534, 0.6339, 0.8268], ["H", "2i", 0.3506, 0.3234, 0.3304], ["H", "2i", 0.3836, 0.852, 0.8013], ["V", "2i", 0.4439, 0.7348, 0.2549], ["C", "2i", 0.0755, 0.1331, 0.1634], ["C", "2i", 0.1132, 0.6572, 0.6356], ["C", "2i", 0.2146, 0.1981, 0.3183], ["C", "2i", 0.2527, 0.725, 0.7895], ["O", "2i", 0.1966, 0.7352, 0.3252], ["O", "2i", 0.2316, 0.2846, 0.8645], ["F", "2i", 0.2821, 0.5417, 0.0939], ["F", "2i", 0.2982, 0.0815, 0.624], ["F", "2i", 0.4019, 0.8889, 0.1219], ["F", "2i", 0.4126, 0.4133, 0.6388]], "relaxed_in": "r²SCAN+rVV10", "starting_structure": "a measured one from the Crystallography Open Database"}, "values": {"curie_temperature_K": null}, "ground_state": {"method": "r²SCAN+rVV10", "program": "dft", "energy_above_hull_meV_per_atom": 85, "magnetic_order": "ferromagnetic", "kind_of_order_is_decided_in_this_method": false}, "notes_on_the_results": {"notes": ["They are fitted to E = −Σ J e·e over pairs of unit vectors, so a positive J favours parallel spins. There are 7 couplings, out to 7.2 Å, which take in those of longer bonds. Of the couplings, 1 is too small to tell from none, and taken as none. The fit misses the energies by 0.00 meV per spin, where those energies span 0.03 meV per spin. The spins are V 1.0 μB, by the orders' net moments.", "No coupling reaches 0.01 meV, so its spins are as good as free, and there are no values.", "The remaining notes are on the crystal's structure and ground state.", "Its volume ends 6% smaller than in the measured structure from which it began. The calculation leaves out thermal and zero-point expansion.", "The magnetic order is undecided, since the lowest states are too close to rank with confidence."]}, "run_times": {"this_property": ["r²SCAN+rVV10 single point, 18 runs (spin-polarised): from 12 s (108 atoms, 12 k-points) to 49 s (108 atoms, 16 k-points) on 16 vCPUs, summing to 7.4 min."]}}